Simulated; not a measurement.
{"formula": "Sr2MgIrO6", "space_group": "Fm-3m", "property": "Raman spectrum", "method": {"name": "harmonic modes at Γ, from force constants by displacements in r²SCAN", "program": "The DFT code, with our own scripts for the modes and their symmetries", "known_error": "In our tests on 11 magnets with a gap, ten of them with a U, half of 62 measured Raman lines were met within 1.2%, and nine in ten within 3.8%; none of those crystals had an imaginary mode at Γ."}, "notes": ["Only a few kinds of bond are examined in naming a mode's motion, so it may also stretch others.", "The magnetic order has less symmetry than the atoms, and the modes are averaged over its domains, so any splitting that it causes is left out.", "Scattering by magnons is left out.", "The values leave out spin–orbit coupling.", "The remaining notes are on the crystal's structure and ground state.", "The magnetic orders were compared without spin–orbit coupling, which is strong on Ir, and can change which is lowest.", "r²SCAN can choose the wrong magnetic order, or give one to a crystal that really has none."], "caution": "Some of these results are doubtful; see the notes after them.", "values": {"lines_allowed_by_symmetry": 4, "strongest_line_cm-1": null, "strongest_line_percent_of_area": null, "strongest_line_efficiency_1e-9_per_cm_per_sr": null, "total_efficiency_1e-9_per_cm_per_sr": null, "lines": [{"frequency_cm-1": 124, "symmetry": "T2g", "kinetic_energy_and_motion": "Sr 99%"}, {"frequency_cm-1": 396, "symmetry": "T2g", "kinetic_energy_and_motion": "O 99%"}, {"frequency_cm-1": 612, "symmetry": "Eg", "kinetic_energy_and_motion": "O 100%; stretches Ir–O and Mg–O"}, {"frequency_cm-1": 812, "symmetry": "A1g", "kinetic_energy_and_motion": "O 100%; stretches Ir–O and Mg–O"}], "optical_modes_by_where_symmetry_allows_them": {"Raman": "A1g + Eg + 2T2g", "infrared": "4T1u", "neither Raman nor infrared": "T1g + T2u"}}, "structure": {"cell": {"a": 7.882}, "sites": [["Sr", "8c", 0.25, 0.25, 0.25], ["Mg", "4a", 0, 0, 0], ["Ir", "4b", 0.5, 0.5, 0.5], ["O", "24e", 0.2569, 0, 0]], "relaxed_in": "r²SCAN", "starting_structure": "a calculated one from the Materials Project"}, "ground_state": {"method": "r²SCAN", "program": "dft", "energy_above_hull_meV_per_atom": 0, "magnetic_order": "antiferromagnetic"}, "notes_on_the_results": {"notes": ["The lines' areas aren't calculated. The DFT code gives a magnet's only in a GGA, and in PBEsol without a U this one has no gap, or almost none.", "An imaginary frequency means that in r²SCAN the crystal would distort along that vibration. Moving the atoms along the vibration at 102i cm⁻¹ would lower the space group to I4/m, R-3 or C2/m, or further, depending on how its components are combined.", "An imaginary mode, T1g at 102i cm⁻¹, isn't Raman-active, and so isn't among the lines.", "Its harmonic spectrum, by frozen waves, has a mode of 105i cm⁻¹ at Γ, so the crystal may distort at 0 K, and all of this is for the undistorted structure.", "The remaining notes are on the crystal's structure and ground state.", "Without a U, the gap in r²SCAN of a compound with moments on an open d shell can be several times too narrow."]}, "run_times": {"this_property": ["r²SCAN finite-difference Γ-point phonons with their ground state (20 atoms, 150 k-points, spin-polarised): 2.6 min on 16 vCPUs (AMD EPYC).", "PBEsol single point (20 atoms, 36 k-points, spin-polarised): 9 s on 4 vCPUs (AMD EPYC).", "Together these used 42 vCPU-minutes."]}}